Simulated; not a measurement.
{"formula": "WRh4Zn3", "space_group": "P4/mmm", "property": "orbital make-up of the electronic states", "method": {"name": "r²SCAN, with Löwdin's projections of the states", "program": "our DFT code", "known_error": "In our tests on 61 crystals, our DFT code and VASP agreed within 0.05 eV on a centre and 1 point on a share nine times in ten, but another choice of orbitals often changes a share by 10 to 60% of itself, and typically moves a centre by 0.1 eV, or by 0.3 for an early metal's d and 0.7 for a metal's p."}, "notes": ["Our DFT code projects the states on free atoms' orbitals, made orthogonal by Löwdin's method, and our own script averages over energy, so counts and shares are approximate.", "A shell's centre is the mean energy of the middle 80% of its filled states, over all its element's atoms, and its marks are the means around their 10% and 90% points. Its count includes its share of the bonds, so a formally empty shell has one too.", "In our tests against measurement (in arXiv:1505.05245 and arXiv:2007.11150), r²SCAN put the d states of Zn and Cd 1.6 to 3.2 eV too high.", "Energies are from the Fermi level, and states are counted down to −12 eV, or −17 for W 5d and Zn 3d. A shell may have gaps between its marks, so its centre is a mean and needn't be a level. Weight in a distant band can pull a mark far out, and the centre too.", "Densities of states are of both spins, and are converged to about 5%, except beside narrow peaks and in dips. Those at the Fermi level are averaged over about 0.1 eV, so beside a steep edge they take in its tail.", "The rest of the states lies in shells that aren't named, such as most elements' outer s, or in no orbital, as between the atoms. Most metals' empty p shells aren't projected on, so their neighbours' counts and shares take in part of that weight.", "These states are calculated without spin–orbit coupling, which would split W 5d."], "values": {"filled_shells": {"W 5d": {"electrons_per_atom": 4.8, "centre_eV": -4.17, "lower_mark_eV": -6.4, "upper_mark_eV": -1.3}, "Rh 4d": {"electrons_per_atom": 8.5, "centre_eV": -3.17, "lower_mark_eV": -5.8, "upper_mark_eV": -1.4}, "Zn 3d": {"electrons_per_atom": 10.0, "centre_eV": -7.52, "lower_mark_eV": -7.9, "upper_mark_eV": -6.4}}, "states_at_the_fermi_level_per_eV_per_atom": 0.28, "mean_states_per_eV_per_atom_in_ranges_from_the_fermi_level": {"−1.5 to 0 eV": 0.41, "−0.3 to 0 eV": 0.21, "0 to 0.3 eV": 0.39, "0 to 1.5 eV": 0.75}, "shares_at_the_fermi_level_percent": {"Rh 4d": 54, "W 5d": 28, "Zn 3d": 1, "the rest": 17}, "states_at_the_fermi_level_per_eV_per_atom_of_its_element": {"W 5d": 0.63, "Rh 4d": 0.3, "Zn 3d": 0.007}}, "structure": {"cell": {"a": 4.22, "c": 6.16}, "sites": [["W", "1a", 0, 0, 0], ["Rh", "4i", 0, 0.5, 0.2494], ["Zn", "1b", 0, 0, 0.5], ["Zn", "1c", 0.5, 0.5, 0], ["Zn", "1d", 0.5, 0.5, 0.5]], "relaxed_in": "r²SCAN", "starting_structure": "a calculated one from the Alexandria database"}, "ground_state": {"method": "r²SCAN", "program": "our DFT code", "energy_above_hull_meV_per_atom": 14, "magnetic_order": "none"}, "notes_on_the_results": {"notes": ["Within 1.5 eV of the Fermi level the density of states, per eV and atom and averaged over about 0.1 eV, is highest (1.31) at the lower end of that range. Within 1.5 eV of the Fermi level it is lowest (0.19) at −0.20 eV."]}, "run_times": {"this_property": ["Our DFT code, r²SCAN single point with density of states (8 atoms, 486 k-points, 2,816-point k-mesh for the density of states): 14 s on 16 vCPUs (AMD EPYC)."]}}